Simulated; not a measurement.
{"formula": "C2H5N11O2", "space_group": "P-1", "property": "effective masses", "method": {"name": "r²SCAN+rVV10 without spin–orbit coupling or phonons, as the bare bands' conductivity masses, averaged over each edge's carriers at 300 K", "program": "The DFT code and BoltzTraP2 26.3.1"}, "notes": ["A carrier's mass is the harmonic mean over directions.", "The distance to the next band is the least at one k-point, among the states within 0.1 eV of the edge.", "A density-of-states mass gives the effective density of states at 300 K, and can lie under the conductivity mass where a band isn't parabolic.", "Values are capped at 50 mₑ. A heavier mass is only rough, and the interpolation's noise can make it far too light.", "Coordinates of k are in the reciprocal axes of the conventional cell.", "The remaining notes are on the crystal's structure and ground state.", "In a crystal of molecules, the gap in r²SCAN+rVV10 was typically 35 to 45% narrower than by G₀W₀ in our tests."], "structure": {"cell": {"a": 6.992, "b": 7.202, "c": 8.709, "alpha": 68.28, "beta": 86.98, "gamma": 78.79}, "sites": [["C", "2i", 0.028, 0.286, 0.3382], ["C", "2i", 0.4455, 0.1443, 0.8006], ["H", "2i", 0.0012, 0.7526, 0.937], ["H", "2i", 0.111, 0.9475, 0.6374], ["H", "2i", 0.2074, 0.8525, 0.8915], ["H", "2i", 0.2191, 0.5999, 0.9271], ["H", "2i", 0.3278, 0.5569, 0.2917], ["O", "2i", 0.2964, 0.883, 0.3636], ["O", "2i", 0.4909, 0.1012, 0.3093], ["N", "2i", 0.095, 0.2258, 0.4952], ["N", "2i", 0.109, 0.4356, 0.2335], ["N", "2i", 0.1129, 0.7953, 0.7041], ["N", "2i", 0.135, 0.7454, 0.8772], ["N", "2i", 0.234, 0.2075, 0.9612], ["N", "2i", 0.2224, 0.3411, 0.489], ["N", "2i", 0.2264, 0.4626, 0.3358], ["N", "2i", 0.2947, 0.0769, 0.8862], ["N", "2i", 0.3455, 0.3467, 0.9201], ["N", "2i", 0.4391, 0.9536, 0.2989], ["N", "2i", 0.4818, 0.309, 0.8184]], "relaxed_in": "r²SCAN+rVV10", "starting_structure": "a measured one from the Crystallography Open Database"}, "values": {"electron_mass_mₑ": 20, "electron_masses_by_direction_mₑ": {"at 3° from c": 9.3, "at 10° from a": 34, "at 8° from the normal to the ac plane": "over 50"}, "electron_density_of_states_mass_mₑ": 13, "effective_density_of_conduction_states_at_300_K_per_cm3": 1.2e+21, "conduction_bottom_at": "zone-boundary point k = (0.5, 0, 0)", "distance_to_the_next_conduction_band_eV": 0.06, "hole_mass_mₑ": 41, "hole_masses_by_direction_mₑ": {"at 3° from [011]": 22, "at 16° from [11−1]": 44, "at 13° from [1−11]": "over 50"}, "hole_density_of_states_mass_mₑ": 19, "effective_density_of_valence_states_at_300_K_per_cm3": 2e+21, "valence_top_at": "zone-boundary point k = (0, 0.5, 0)", "distance_to_the_next_valence_band_eV": 0.03}, "ground_state": {"method": "r²SCAN+rVV10", "program": "dft", "energy_above_hull_meV_per_atom": 477, "magnetic_order": "none"}, "notes_on_the_results": {"notes": ["Electrons, whose edge lies at the zone-boundary point k = (0.5, 0, 0): 9.31 mₑ at 3° from c, 34.5 at 10° from a and 76 at 8° from the normal to the ac plane, with a harmonic mean of 20.1. Their density-of-states mass, with all bands and valleys, is 12.9 mₑ. At the edge's own wavevector, the next band lies 0.23 eV higher. Among the states within 0.1 eV of the edge, that vertical distance falls to about 0.06 eV.", "Holes, whose edge lies at the zone-boundary point k = (0, 0.5, 0): 22.2 mₑ at 3° from [011], 44.2 at 16° from [11−1] and 170 at 13° from [1−11], with a harmonic mean of 40.8. Their density-of-states mass, with all bands and valleys, is 18.8 mₑ. At the edge's own wavevector, the next band lies 0.13 eV lower. Among the states within 0.1 eV of the edge, that vertical distance falls to about 0.03 eV."], "on_the_method": {"known_error": "We have no test on crystals of molecules or on bands as narrow as its electrons' and holes', whose masses depend strongly on the functional, and whose real carriers often hop as small polarons."}}, "run_times": {"this_property": ["r²SCAN+rVV10 single point with band energies, 5 runs (40 atoms, 36 k-points): from 10 s (bands at 1 k-point) to 60 s (bands at 320 k-points) on 16 vCPUs, summing to 2.6 min.", "BoltzTraP2, band interpolation and Boltzmann transport (40 atoms, 4 bands, 211 irreducible k-points): 3 s on 4 vCPUs (AMD EPYC).", "Together these used 42 vCPU-minutes."]}}